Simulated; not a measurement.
{"formula": "BaPbO3", "space_group": "Imma", "property": "lattice thermal conductivity", "of": {"temperature_K": 300}, "method": {"name": "harmonic phonons by finite displacements in r²SCAN", "program": "Our DFT code for the forces and phonopy 4.13 for the interpolation, with our own scripts for the force constants and sums", "known_error": "In our tests of r²SCAN, 11 of 136 crystals with a measured structure had an imaginary mode, and in 7 crystals whose lowest mode was at 20i to 73i cm⁻¹, VASP's lay within 9 cm⁻¹ of it."}, "notes": ["Wavevectors q are in the reciprocal axes of the conventional cell. After ≡ comes the shortest equivalent one.", "The vibrations are calculated without spin–orbit coupling, which can shift them with such heavy atoms."], "caution": "Some of these results are doubtful; see the notes after them.", "values": {"conductivity_W_per_m_K": null}, "structure": {"cell": {"a": 6.047, "b": 8.537, "c": 6.118}, "sites": [["Ba", "4e", 0, 0.25, 0.4953], ["Pb", "4a", 0, 0, 0], ["O", "4e", 0, 0.25, 0.9352], ["O", "8g", 0.25, 0.036, 0.25]], "relaxed_in": "r²SCAN", "starting_structure": "a measured one from the Crystallography Open Database"}, "ground_state": {"method": "r²SCAN", "program": "our DFT code", "energy_above_hull_meV_per_atom": 0, "magnetic_order": "none"}, "notes_on_the_results": {"notes": ["No conductivity was calculated, since the Boltzmann equation needs every phonon to be real.", "With so small a gap the electrons are smeared by 0.15 eV, as a metal's are, which can put some of them across it.", "There are imaginary modes at 1 of the 5 wavevectors that were calculated. The lowest calculated mode is 33i cm⁻¹ at the zone-boundary point q = (0, 0, 1) ≡ (0, 1, 0). It has 53% of its kinetic energy on O and 47% on Ba. O moves furthest. So the crystal would distort at 0 K, unless zero-point motion prevents it. Heat can make such a structure stable, which harmonic phonons can't show.", "The remaining notes are on the crystal's structure and ground state.", "In r²SCAN, a gap as narrow as this crystal's is often half the real one, or less."]}, "run_times": {"this_property": ["Our DFT code, r²SCAN single point (10 atoms, 384 k-points): 22 s on 4 vCPUs (AMD EPYC).", "Our DFT code, r²SCAN single point, 52 runs: from 12 s (10 atoms, 384 k-points) to 69 s (20 atoms, 500 k-points) on 16 vCPUs (AMD EPYC), summing to 24 min.", "phonopy, phonon spectrum and thermal properties from given force constants (10 atoms): 3 s on 4 vCPUs (AMD EPYC).", "phonopy, phonon density of states from given force constants (10 atoms): 2 s on 4 vCPUs (AMD EPYC).", "Together these used 6.3 vCPU-hours."]}}